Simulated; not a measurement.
{"formula": "Ba3Pt4Sb4", "space_group": "Immm", "property": "Mössbauer parameters", "of": {"nucleus": "121Sb"}, "method": {"name": "r²SCAN+rVV10", "program": "dft", "known_error": "In our tests its isomer shifts missed 16 measured ones by 0.5 mm/s on average, and its quadrupole couplings missed 83 measured ones of various elements, three of them Sb's, by 10% in the median."}, "notes": ["The parameters are for atoms at rest. Velocities are for the γ ray of 37.13 keV. The coupling is eQVzz, for the ground level's tabulated quadrupole moment Q of −543 mb (Stone, IAEA, INDC(NDS)-0833, 2021). A site's number counts its element's sites in the structure's order.", "The isomer shift is against InSb, from the density at the nucleus by a straight line that is fitted to the measured shifts of 16 sites. In our tests that line put InSb itself at +0.47 mm/s, and not at zero. How well it ranks similar crystals hasn't been tested.", "Spin–orbit coupling is left out, which can move the gradients at and beside Pt and Sb. In our tests it moved some heavy elements' by next to nothing, and Bi's in Bi₂Se₃ by over half."], "structure": {"cell": {"a": 4.717, "b": 4.85, "c": 25.926}, "sites": [["Ba", "2a", 0, 0, 0], ["Ba", "4j", 0.5, 0, 0.145], ["Pt", "4i", 0, 0, 0.4474], ["Pt", "4j", 0.5, 0, 0.298], ["Sb", "4i", 0, 0, 0.2491], ["Sb", "4j", 0.5, 0, 0.4023]], "relaxed_in": "r²SCAN+rVV10", "starting_structure": "a calculated one from the Alexandria database"}, "values": {"sites": {"Sb1": {"isomer_shift_mm_per_s": -0.21, "quadrupole_coupling_mm_per_s": 8.05, "Vzz_1e21_V_per_m2": -18.4, "asymmetry": 0.4, "Vzz_axis": "along c"}, "Sb2": {"isomer_shift_mm_per_s": 1.29, "quadrupole_coupling_mm_per_s": 7.74, "Vzz_1e21_V_per_m2": -17.6, "asymmetry": 0.16, "Vzz_axis": "along b"}}, "mean_isomer_shift_mm_per_s": 0.54}, "ground_state": {"method": "r²SCAN+rVV10", "program": "dft", "energy_above_hull_meV_per_atom": 39, "magnetic_order": "none"}, "notes_on_the_results": {"notes": ["By Löwdin's projections, Sb1's valence shell holds 1.63 s and 3.30 p electrons, of which the p orbital along the axis of Vzz holds 1.23 electrons, and the two across it 1.04 each on average; Sb2's valence shell holds 1.53 s and 3.60 p electrons, of which the p orbital along the axis of Vzz holds 1.33 electrons, and the two across it 1.13 each on average. These counts move charge from anions to cations, so they compare only between sites with like neighbours, and to about 0.03 electron. In our tests an imbalance of under 0.2 electron followed the gradient poorly. In a few test crystals an s electron was worth about −19 mm/s of shift, and a p electron +1."]}, "run_times": {"this_property": ["r²SCAN+rVV10 single point with electric field gradients, 2 runs (11 atoms): 15 s (288 k-points) and 23 s (675 k-points) on 16 vCPUs (AMD EPYC).", "r²SCAN+rVV10 single point (11 atoms, 288 k-points): 20 s on 16 vCPUs (AMD EPYC).", "Together these used 15 vCPU-minutes."]}}